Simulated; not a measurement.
{"formula": "In4AsP3", "space_group": "Amm2", "property": "vacancy", "of": {"defect": "P vacancy", "site": ["P", "4d", 0, 0.2493, 0.6208], "charge": 0}, "method": {"name": "r²SCAN+rVV10 supercell, relaxed in a fixed cell", "program": "dft", "known_error": "In 25 pure metals the vacancy's energy was 0.3 eV from the measured one on average and up to 1.1 eV off, and five vacancies other than O's in compounds with a gap were 0.2 to 1.1 eV too low; no alloy or metallic compound was checked, and of magnetic compounds only two oxides, whose O vacancies were 0.3 and 0.9 eV too high."}, "notes": ["It is in a supercell of 64 atoms that repeats every 11.9 Å.", "In the compound the chemical potential of P is at most its element's, and wherever it is lower, the vacancy costs less by as much.", "Only the neutral defect was calculated, though in a crystal with a gap a charged one may cost less.", "An element's sites are numbered in the order in which the structure lists them."], "caution": "The crystal's structure or ground state is in some doubt; see the notes after the results.", "values": {"formation_energy_with_its_atom_put_in_its_element_eV": 2.92, "the_same_with_no_atom_moved_eV": 3.14, "element_as": "black P (space group Cmce; measured enthalpies usually start from red P or else from white P, which lies higher)", "change_of_net_moment_muB": null}, "structure": {"cell": {"a": 4.195, "b": 8.392, "c": 11.87}, "sites": [["In", "2a", 0, 0, 0], ["In", "2a", 0, 0, 0.4955], ["In", "4e", 0.5, 0.2456, 0.2438], ["As", "2b", 0.5, 0, 0.8704], ["P", "2b", 0.5, 0, 0.371], ["P", "4d", 0, 0.2493, 0.6208]], "relaxed_in": "r²SCAN+rVV10", "starting_structure": "a calculated one from the Materials Project"}, "ground_state": {"method": "r²SCAN+rVV10", "program": "dft", "energy_above_hull_meV_per_atom": 4, "magnetic_order": "none"}, "notes_on_the_results": {"notes": ["Of the sites that DFT relaxed, the cheapest is P2. In the unrelaxed cell, electrons or holes crowd the bands, for which our own rough estimate has taken 0.25 eV off. Without such corrections, relaxing gains 0.47 eV.", "Relaxing moves the nearest atoms: 4 In by between 0.69 Å inwards and 0.44 Å outwards. The distances that shorten by 0.4 Å or more, to under 3.6 Å, are 2 In–In from 4.13 to 3.20 Å.", "It has no moment in this cell, where both spins share an odd number of electrons equally, though a lone vacancy would have at least one unpaired. The crystal's gap in r²SCAN+rVV10 is 0.77 eV, and the vacancy leaves 1.0 electrons in levels about 0.1 eV under the conduction band. In so small a cell, the vacancy's energy can lie 0.5 eV from a lone one's.", "A learned potential (PET-OMat) gave DFT its first guesses, and found no other low minimum by pushing the atoms around this vacancy. From the undistorted crystal, DFT reached the same energy. Also relaxed: P1, 0.07 eV higher (its largest move is In's 0.47 Å, its shortest new contact is In–In at 3.18 Å and its highest filled level lies about 0.4 eV above the valence band).", "The remaining notes are on the crystal's structure and ground state.", "At its size, the gap in r²SCAN+rVV10 is typically 20 to 40% too narrow, by our tests, and can be under half the real one."]}, "run_times": {"this_property": ["The learned potential PET-OMat, relaxations of a supercell with a vacancy (63 atoms, 2 defect positions): 50 s on 16 vCPUs (AMD EPYC).", "r²SCAN+rVV10 relaxation in a fixed cell, 7 runs (8 k-points): from 49 s (64 atoms, 5 steps) to 1.7 min (63 atoms, 9 steps) on 16 vCPUs (AMD EPYC), summing to 8.8 min.", "r²SCAN+rVV10 single point, 13 runs (63 atoms): from 29 s (8 k-points) to 2.6 min (32 k-points, spin-polarised) on 16 vCPUs (AMD EPYC), summing to 17 min.", "r²SCAN+rVV10 single point, 2 runs (8 atoms): 12 s (64 k-points) and 15 s (256 k-points) on 4 vCPUs (AMD EPYC).", "Together these used 7.1 vCPU-hours.", "Its runs, timed or not, include those on the perfect crystal, but not any shared ones behind its element's energy."]}}